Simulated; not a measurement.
{"formula": "Hg5O4Cl2", "space_group": "Ibam", "property": "surface energy and band edges", "of": {"face": "(1 1 0)", "termination": "Cl, with half a plane of Hg at 0.89 Å, 2 O at 1.18 Å, Hg at 1.28 Å and Hg3O2 at 2.78 Å beneath it as cut"}, "method": {"name": "r²SCAN on a slab, with HSE06 for the band edges that are marked so", "program": "dft", "known_error": "In our tests on ten faces, ionisation energies were on average 0.4 eV off in HSE06 and 0.8 in r²SCAN, and up to 1.1 and 1.7 too low (MgO), and seven faces' affinities 0.3 and 0.4 eV off on average, and up to 0.9 and 1.2; the surface energy is untested."}, "notes": ["The band edges are the crystal's own, and leave out the face's states in the gap.", "The cut isn't flat, but goes round some atoms.", "The cut breaks 12.9 Hg–Cl (2.95 to 3.30 Å) and 5.2 Hg–O (2.28 Å) bonds per nm², besides 5.2 Hg–O (2.77 Å) contacts, for the two new faces together.", "The slab is bare and stoichiometric. A learned potential (PET-OMat) chose its cut and starting positions, from which r²SCAN relaxed it, with its middle held. A reconstruction may have been missed.", "The values leave out spin–orbit coupling."], "caution": "Some of these results are doubtful; see the notes after them.", "structure": {"cell": {"a": 6.153, "b": 11.782, "c": 11.668}, "sites": [["Hg", "4a", 0, 0, 0.25], ["Hg", "8g", 0, 0.3431, 0.25], ["Hg", "8j", 0.2135, 0.1418, 0], ["O", "16k", 0.2003, 0.1458, 0.1767], ["Cl", "8j", 0.2307, 0.3933, 0]], "relaxed_in": "r²SCAN", "starting_structure": "a measured one from the Crystallography Open Database", "slab": {"atoms": 66, "thickness_A": 16.4, "surface_cell": {"a": 8.84, "b": 8.84, "gamma": 82.6}}}, "values": {"surface_energy_J_per_m2": 0.36, "ionisation_energy_eV": 7.34, "electron_affinity_eV": 6.75, "ionisation_energy_hse06_eV": 7.94, "electron_affinity_hse06_eV": 6.52, "gap_at_face_eV": 0.35, "filled_surface_states_above_valence_top_eV": 0.24, "tensile_surface_stress_averaged_over_directions_N_per_m": 0.2, "outer_atoms_move_out_from_slab_middle_A": {"Cl": 0.22}}, "ground_state": {"method": "r²SCAN", "program": "dft", "energy_above_hull_meV_per_atom": 0, "magnetic_order": "none"}, "notes_on_the_results": {"notes": ["Relaxing forms new Hg–Cl bonds of 2.31 Å in place of severed ones.", "It moves Cl atoms by up to 2.4 Å, so the values are of a face that has rearranged, and may no longer end as it was cut.", "The remaining notes are on the crystal's structure and ground state.", "At its size, the gap in r²SCAN is typically 20 to 40% too narrow, by our tests, and can be under half the real one."]}, "run_times": {"this_property": ["The learned potential PET-OMat, first guess at the structure, which DFT may not use (22 atoms): 15 s on 4 vCPUs (AMD EPYC).", "The learned potential PET-OMat, screening and relaxations of candidate slabs, 3 runs (at most 128 atoms): from 2.9 min (1 face) to 8.1 min (12 faces) on 16 vCPUs (AMD EPYC), summing to 15 min.", "r²SCAN relaxation in a fixed cell, 10 runs (cell with vacuum): from 39 s (66 atoms, 8 k-points, 5 steps) to 3.5 min (132 atoms, 4 k-points, 6 steps) on 16 vCPUs (Intel Xeon), summing to 17 min.", "r²SCAN single point, 15 runs: from 21 s (44 atoms, 6 k-points, cell with vacuum) to 4.8 min (132 atoms, 9 k-points, cell with vacuum) on 16 vCPUs, summing to 19 min.", "r²SCAN single point, 3 runs: from 48 s (44 atoms, 6 k-points, cell with vacuum) to 58 s (22 atoms, 99 k-points) on 4 vCPUs (Intel Xeon), summing to 2.7 min.", "r²SCAN single point with band energies, 5 runs (cell with vacuum): from 88 s (66 atoms, 15 k-points, bands at 14 k-points) to 5.0 min (132 atoms, 9 k-points, bands at 10 k-points) on 16 vCPUs, summing to 14 min.", "r²SCAN single point with band energies (22 atoms, 45 k-points, bands at 1 k-point): 27 s on 4 vCPUs (Intel Xeon).", "HSE06 single point with band energies (22 atoms, 45 k-points, bands at 2 k-points): 60 s on 16 vCPUs (Intel Xeon).", "HSE06 single point, 5 runs (cell with vacuum): from 1.8 min (44 atoms, 4 k-points) to 9.2 min (88 atoms, 4 k-points) on 16 vCPUs (Intel Xeon), summing to 24 min.", "Together these used 24 vCPU-hours.", "These runs were for 5 cuts of its faces together."]}}